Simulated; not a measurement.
{"formula": "Co2Si", "space_group": "Pbcm", "property": "altermagnetism and spin splitting", "method": {"name": "r²SCAN", "program": "dft", "known_error": "Its classing of a given order agreed with a second analysis for all 137 antiferromagnets in our tests, so it is as sure as the calculated order and structure."}, "notes": ["These values belong to the calculated collinear order, which may well not be the real one, and another order would have others.", "The remaining notes are on the crystal's structure and ground state.", "r²SCAN puts the magnetic metals Cr, Fe and Co too low in energy beside many of their compounds, so one that has been made can seem unstable, most of all where that element is among its competing phases.", "r²SCAN can give a metal moments that are too large, or that the real one lacks, and can choose the wrong order."], "caution": "The crystal's structure or ground state is in some doubt; see the notes after the results.", "structure": {"cell": {"a": 4.224, "b": 6.617, "c": 4.674}, "sites": [["Co", "4c", 0.1842, 0.25, 0], ["Co", "4d", 0.3343, 0.6003, 0.25], ["Si", "4d", 0.1878, 0.9401, 0.25]], "relaxed_in": "r²SCAN", "starting_structure": "a calculated one from the Alexandria database"}, "values": {"is_altermagnet": false, "largest_spin_moment_within_a_sphere_μB": 1.33, "best_other_order_less_best_altermagnet_meV_per_magnetic_atom": -76}, "ground_state": {"method": "r²SCAN", "program": "dft", "energy_above_hull_meV_per_atom": 73, "magnetic_order": "antiferromagnetic"}, "notes_on_the_results": {"notes": ["In the calculated order, spins are parallel out to 2.55 Å, and opposed in half of the Co1–Co2 pairs at 2.67 Å and in none of the Co2–Co2 pairs at 3.03 Å. An element's sites are numbered as they come in the structure. The real crystal's pattern can be another.", "It isn't an altermagnet, since a translation takes one spin's atoms to the other's, which makes the two spins' bands the same at every k-point. Of the orders that were searched, the best altermagnet lies 76 meV per Co higher. That compares the best order of each sort on the structure and k-points of the search's rougher runs, and so leaves out what each gains by relaxing.", "The remaining notes are on the crystal's structure and ground state.", "The crystal's relaxation began in space group P6_3/mmc with 6 atoms in the primitive cell, and didn't keep that symmetry.", "Another structure of this formula, a measured one (COD 9009209) in space group Pnma, lies 69 meV per atom below the crystal.", "Against the structure on which the magnetic orders were first compared, the lowest one's relaxation strains the crystal by up to 5.3% and shifts atoms by up to 0.36 Å."]}}